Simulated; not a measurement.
{"formula": "LaRhAu2", "space_group": "I4/mmm", "property": "orbital make-up of the electronic states", "method": {"name": "r²SCAN, with Löwdin's projections of the states", "program": "our DFT code", "known_error": "In our tests on 61 crystals, our DFT code and VASP agreed within 0.05 eV on a centre and 1 point on a share nine times in ten, but another choice of orbitals often changes a share by 10 to 60% of itself, and typically moves a centre by 0.1 eV, or by 0.3 for an early metal's d and 0.7 for a metal's p."}, "notes": ["Our DFT code projects the states on free atoms' orbitals, made orthogonal by Löwdin's method, and our own script averages over energy, so counts and shares are approximate.", "A shell's centre is the mean energy of the middle 80% of its filled states, over all its element's atoms, and its marks are the means around their 10% and 90% points. Its count includes its share of the bonds, so a formally empty shell has one too.", "Energies are from the Fermi level, and states are counted down to −12 eV, or −17 for La 5d. A shell may have gaps between its marks, so its centre is a mean and needn't be a level. Weight in a distant band can pull a mark far out, and the centre too.", "Densities of states are of both spins, and are converged to about 5%, except beside narrow peaks and in dips. Those at the Fermi level are averaged over about 0.1 eV, so beside a steep edge they take in its tail.", "The d shell of La is wide enough to take in part of the neighbours' states, so its weight in the filled states and at the Fermi level can be too high.", "The f shell of La is empty in the free atom, so its count is mixed in from other states, and its weight in the filled states and at the Fermi level depends much on the projection.", "These states are calculated without spin–orbit coupling, which would split Au 5d."], "caution": "Some of these results are doubtful; see the notes after them.", "values": {"filled_shells": {"La 5d": {"electrons_per_atom": 2.3, "centre_eV": -2.89, "lower_mark_eV": -5.6, "upper_mark_eV": -0.6}, "La 4f": {"electrons_per_atom": 0.3, "centre_eV": -2.01, "lower_mark_eV": -4.8, "upper_mark_eV": -0.6}, "Rh 4d": {"electrons_per_atom": 8.5, "centre_eV": -1.66, "lower_mark_eV": -3.4, "upper_mark_eV": -0.9}, "Au 5d": {"electrons_per_atom": 9.6, "centre_eV": -4.4, "lower_mark_eV": -5.7, "upper_mark_eV": -2.7}}, "states_at_the_fermi_level_per_eV_per_atom": 0.2, "mean_states_per_eV_per_atom_in_ranges_from_the_fermi_level": {"−1.5 to 0 eV": 1.0, "−0.3 to 0 eV": 0.24, "0 to 0.3 eV": 0.18, "0 to 1.5 eV": 0.27}, "shares_at_the_fermi_level_percent": {"La 5d": 33, "Rh 4d": 17, "Au 5d": 5, "La 4f": 3, "the rest": 42}, "states_at_the_fermi_level_per_eV_per_atom_of_its_element": {"La 5d": 0.26, "La 4f": 0.024, "Rh 4d": 0.13, "Au 5d": 0.019}}, "structure": {"cell": {"a": 4.035, "c": 9.734}, "sites": [["La", "2a", 0, 0, 0], ["Rh", "2b", 0, 0, 0.5], ["Au", "4d", 0, 0.5, 0.25]], "relaxed_in": "r²SCAN", "starting_structure": "a calculated one from the Alexandria database"}, "ground_state": {"method": "r²SCAN", "program": "our DFT code", "energy_above_hull_meV_per_atom": 87, "magnetic_order": "none"}, "notes_on_the_results": {"notes": ["Within 1.5 eV of the Fermi level the density of states, per eV and atom and averaged over about 0.1 eV, is highest (2.11) at −1.20 eV. It stays above half of that from −2.33 to −0.93 eV, which reaches beyond those 1.5 eV. Within 1.5 eV of the Fermi level it is lowest (0.17) at +0.30 eV.", "The rest of the states lies in shells that aren't named, such as most elements' outer s, or in no orbital, as between the atoms. At the Fermi level it is so large that the named shells are a poor description. Most metals' empty p shells aren't projected on, so their neighbours' counts and shares take in part of that weight."]}, "run_times": {"this_property": ["Our DFT code, r²SCAN single point with density of states (4 atoms, 10×10×10 k-mesh, 18×18×18 k-mesh for the density of states): 21 s on 4 vCPUs (AMD EPYC)."]}}